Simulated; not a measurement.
{"formula": "AgIn3P2Te2", "space_group": "P-4m2", "property": "point defect", "of": {"defect": "In vacancy", "site": ["In", "2f", 0.5, 0.5, 0.2755]}, "method": {"name": "r²SCAN+rVV10 supercell at one k-point, searched from several starting structures in PBEsol, corrected for its size, and set against HSE06's band edges", "program": "VASP 6.6.1, with our DFT code for the band edges and the permittivity, and pydefect 0.10.1 for the correction", "known_error": "This sort of defect wasn't checked systematically, but donors' levels deeper than 0.1 eV were 0.4 eV from measured ones on average, and anion vacancies' 0.6 eV; formation energies were 0.5 eV off for Schottky and Frenkel pairs, nearly all in halides, and a like calculation of neutral oxygen vacancies was 0.8 eV off."}, "notes": ["Charges from +1 to −3 were calculated, in a supercell of 48 atoms whose images lie 9.6 Å apart. There, at one mean-value k-point, away from Γ, VASP relaxed 25 defect structures with PBEsol, and then, with r²SCAN+rVV10, the best at each charge that the defect held. A relaxation stops, often at its first step in the second functional, once it is predicted to gain under 4 meV more in the first or 8 meV in the second, and that gain is counted. One that runs out of steps may have up to 50 meV left. The size correction (after Kumagai and Oba) uses a static permittivity of 11.1 to 11.6 by axis, from our DFT code's perturbation theory with r²SCAN. That functional gives this crystal a direct gap of only 0.35 eV, so the permittivity is a rough one, from a coarse k-mesh that avoids the points of high symmetry. Of two sites it is on the one that is lowest at a charge of −3, by 0.03 eV in PBEsol. Its other charges were started only there, and on another site its levels may differ.", "The remaining notes are on the crystal's structure and ground state.", "The ground state's two gaps alone don't show whether spin–orbit coupling has inverted the bands.", "r²SCAN+rVV10 puts Cu's and Ag's filled d levels too high, so such a compound's gap is typically 0.6 to 1.1 eV too narrow, and can close.", "With spin–orbit coupling a gap in r²SCAN+rVV10 is usually too narrow, unless the bands are inverted, so it needn't be nearer the real one than the gap without."], "caution": "Some of these results are doubtful; see the notes after them.", "structure": {"cell": {"a": 4.301, "c": 12.629}, "sites": [["Ag", "1a", 0, 0, 0], ["In", "1d", 0, 0, 0.5], ["In", "2f", 0.5, 0.5, 0.2755], ["P", "2g", 0, 0.5, 0.3877], ["Te", "2g", 0, 0.5, 0.8642]], "relaxed_in": "r²SCAN+rVV10", "starting_structure": "a calculated one, made by putting other elements into a structure from the Materials Project or the Crystallography Open Database and relaxing it with the learned potential PET-OMat"}, "values": {"host_band_gap_eV": 0.72, "stable_charges": [0, -1, -2], "further_charges_may_be_stable": true, "transition_levels": [{"charges": "0/-1", "above_valence_band_eV": null, "below_conduction_band_eV": null}, {"charges": "-1/-2", "above_valence_band_eV": null, "below_conduction_band_eV": null}], "formation_energy_with_fermi_level_at_valence_band_top_eV": {"0": null, "-1": null, "-2": 2.94, "-3": 4.02}, "formation_energy_with_fermi_level_in_mid_gap_eV": null, "growth_for_these_energies": {"favours_the_defect": "most", "chemical_potentials_from_elements_at_0_K_eV": {"In": -0.68}, "in_equilibrium_with": ["the phases into which the crystal would decompose, in its place", "solid InP from the Materials Project", "solid AgInTe₂ from the Materials Project", "solid Ag₃P₁₁ from the Materials Project", "solid AgIn₅Te₈ from the Materials Project"]}, "opposite_growth": {"chemical_potentials_from_elements_at_0_K_eV": {"In": -0.45}, "in_equilibrium_with": ["the phases into which the crystal would decompose, in its place", "elemental Ag", "solid AgInTe₂ from the Materials Project", "solid InTe (structure by analogy)"], "adds_to_formation_energy_eV": 0.23}, "unpaired_electrons": {"-1": 0, "-2": 1}}, "ground_state": {"method": "r²SCAN+rVV10", "program": "our DFT code", "energy_above_hull_meV_per_atom": 25, "magnetic_order": "none"}, "notes_on_the_results": {"notes": ["Aligned by the mean electrostatic potential, HSE06's valence-band top lies 0.27 eV below r²SCAN+rVV10's, and its conduction-band bottom 0.14 eV above r²SCAN+rVV10's, whose gap is 0.32 eV with the supercell's settings. These values leave out spin–orbit coupling, which narrows the ground state's gap by 0.12 eV. Unless it is said below, a deep level stays put while those edges move, so its depth changes by that edge's shift.", "The level (0/−1) isn't settled: at a charge of 0, not every starting structure settled in the search for a distortion that traps its hole. It isn't known whether the defect can turn positive. It isn't clear whether one of its orbitals shifts with a band edge from r²SCAN to HSE06, which leaves its level (−1/−2) unsettled.", "At a charge of −2, with one unpaired electron and 57% of the atoms' spin on three Te, its 2 nearest P (at first 2.57 Å away) move about 0.2 Å inwards, and its 2 nearest Te (at first 2.78 Å away) move about 0.4 Å inwards. At a charge of −1, its 2 nearest P (at first 2.57 Å away) move about 0.25 Å inwards, and its 2 nearest Te (at first 2.78 Å away) move about 0.4 Å inwards.", "At a charge of +1 it or the atoms near it can rearrange, but the best such structure that was found misses being stable by 0.68 eV where it comes nearest: one Te atom nearby moves 1.6 Å towards the site, and then has 1 P at 2.57 Å, 1 Ag at 2.88 Å and 1 In at 2.99 Å.", "These energies put the crystal 25 meV per atom above its competing phases of other formulas, which is within the functional's error, so it is taken as level with them, which narrows the chemical potentials' range or fixes them.", "At a charge of +1 at least one starting structure didn't settle, or rearranged the whole cell, and is left out. At a charge of −1 or above, the vacancy's holes can bond the anions around it in many ways. So further starting structures brought those anions together, or moved one towards the empty site. The most promising new structures, if any, were also relaxed in r²SCAN+rVV10, and count where it finds them clearly lower. A still lower one isn't ruled out.", "These further numbers aren't settled. By r²SCAN+rVV10's own states, at +1, 0, −1, −2 and −3, (0/−1) lies 0.98 eV inside the valence band. A carrier in a wide orbital is counted from its band edge there, and moves with it from r²SCAN to HSE06. The energy of so spread a hole depends on the cell. At its one k-point, the perfect crystal's highest filled level lies 0.08 eV below the valence-band top.", "With the Fermi level at the conduction-band bottom, Ag on In's site and a distant vacancy of Ag together cost 1.2 eV less, so there this vacancy may turn into such a pair. The closed shell at a charge of −3 didn't come out stable, but may be, since in r²SCAN the size correction and the valence-band top's move to HSE06's come to over two thirds of its level's height.", "These numbers aren't settled, and are only for information. With the Fermi level at the valence-band top, the formation energy came out at 2.98 eV at a charge of +1, 2.30 eV or less at 0 and 2.35 eV at −1. A bound isn't a run's energy, but that of the next charge with a weakly bound carrier added. Counted from the valence-band top, the runs put the level (−1/−2) at 0.59 eV. In mid-gap the formation energy came out at 1.99 eV.", "At a charge of −3, where it isn't stable, the last carriers may be the band's own, which only so small a cell holds near the defect. The size correction reaches 1.9 eV, so the energy at a charge of −3 is less sure. Only the nearest neighbours are listed, so longer bonds may be left out."]}, "run_times": {"this_property": ["Our DFT code, r²SCAN single point, 2 runs (8 atoms): 6 s (36 k-points) and 9 s (144 k-points) on 4 vCPUs (AMD EPYC 9R45).", "Our DFT code, r²SCAN single point with band energies, 4 runs (8 atoms): from 10 s (100 k-points, bands at 3 k-points) to 29 s (100 k-points, bands at 78 k-points) on 4 vCPUs (Intel Xeon), summing to 65 s.", "Our DFT code, HSE06 single point with band energies (8 atoms, 147 k-points, bands at 4 k-points): 2.3 min on 16 vCPUs (AMD EPYC).", "Our DFT code, HSE06 single point (8 atoms, 147 k-points): 84 s on 16 vCPUs (Intel Xeon).", "Our DFT code, r²SCAN DFPT permittivity and Born charges with their ground state (8 atoms, 36 k-points): 3.2 min on 4 vCPUs (Intel Xeon 6975P-C).", "Our DFT code, r²SCAN DFPT Γ-point phonons with their ground state (8 atoms, 36 k-points): 26 min on 4 vCPUs (Intel Xeon Platinum 8375C).", "pydefect, finite-size charge corrections, 29 runs: 2 to 3 s each on 4 vCPUs, summing to 59 s.", "Its runs, timed or not, include those on the perfect crystal, and any on an element, but not those behind its hull of competing phases."]}}